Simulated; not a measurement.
{"formula": "Sr2Ni3IrAs4", "space_group": "P-4m2", "property": "plasma frequency and Fermi velocity", "method": {"name": "r²SCAN", "program": "The DFT code and BoltzTraP2 26.3.1", "known_error": "In our tests on 28 metals, its plasma frequencies missed the measured ones by 13% in the median and were mostly too high, most of all in the magnets Fe and FeSn, at 1.7 and 2.6 times the measured."}, "notes": ["BoltzTraP2 interpolated the bands from 2640 irreducible k-points. The sums over the Fermi surface are at 300 K, without spin–orbit coupling. The plasma frequency is Drude's, unscreened. All electrons are taken to have one mean free path λ, which isn't calculated. Correlations that make electrons heavier are left out.", "These are the figures of the magnetic order that is given, and can change much with that order.", "The remaining notes are on the crystal's structure and ground state.", "r²SCAN can give a metal moments that are too large, or that the real one lacks, and can choose the wrong order."], "caution": "The crystal's structure or ground state is in some doubt; see the notes after the results.", "values": {"plasma_frequency_eV": 3.33, "rms_fermi_velocity_1e5_m_per_s": 3.58, "resistivity_times_mean_free_path_1e-16_ohm_m2": 19.6, "lowest_plasma_frequency_eV": 2.5, "highest_plasma_frequency_eV": 3.67, "resistivity_times_mean_free_path_along_best_axis_1e-16_ohm_m2": 15.4, "resistivity_times_mean_free_path_along_worst_axis_1e-16_ohm_m2": 43.4}, "structure": {"cell": {"a": 4.22, "c": 9.845}, "sites": [["Sr", "2g", 0, 0.5, 0.2562], ["Ni", "1a", 0, 0, 0], ["Ni", "2g", 0, 0.5, 0.6144], ["Ir", "1b", 0.5, 0.5, 0], ["As", "1c", 0.5, 0.5, 0.5], ["As", "1d", 0, 0, 0.5], ["As", "2g", 0, 0.5, 0.8626]], "relaxed_in": "r²SCAN", "starting_structure": "a calculated one from the Alexandria database"}, "ground_state": {"method": "r²SCAN", "program": "dft", "energy_above_hull_meV_per_atom": 54, "magnetic_order": "antiferromagnetic", "kind_of_order_is_decided_in_this_method": false}, "notes_on_the_results": {"notes": ["The plasma frequency is 3.67 eV in the ab plane and 2.50 along c, with a root mean square of 3.33. On their own k-mesh, these sums have 0.58 states per eV and atom at the Fermi level.", "The resistivity times λ is 15.4 × 10⁻¹⁶ Ω m² in the ab plane and 43.4 along c, with a harmonic mean of 19.6.", "The remaining notes are on the crystal's structure and ground state.", "The magnetic order is undecided, since the lowest states are too close to rank with confidence."]}, "run_times": {"this_property": ["r²SCAN single point with band energies, 20 runs (20 atoms, 288 k-points, spin-polarised): from 57 s (bands at 40 k-points) to 5.9 min (bands at 352 k-points) on 16 vCPUs (AMD EPYC), summing to 73 min.", "BoltzTraP2, band interpolation and Boltzmann transport, 6 runs (20 atoms, 22 bands): from 5 s (40 irreducible k-points) to 72 s (2,640 irreducible k-points) on 4 vCPUs (AMD EPYC), summing to 2.0 min.", "Together these used 19 vCPU-hours."]}}